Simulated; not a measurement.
{"formula": "PdSc6Se3S2", "space_group": "C2/m", "property": "Bader charges", "method": {"name": "r²SCAN, with Bader's analysis of the density", "program": "our DFT code", "known_error": "In our tests on over 100 crystals, our DFT code's and VASP's mean charges of an element differed by 0.01 e in the median, and by about 0.3 e at most, in perchlorates, where our DFT code's match a calculation with all the electrons."}, "notes": ["A Bader charge is not an oxidation state: in a salt it's usually smaller, and in an alloy it also counts how the atoms share the space.", "Our own script averages the atoms' charges, and gives any maximum of the density on a bond between two like atoms of a non-metal or metalloid to those atoms.", "Electrons between the atoms, as in an electride, count as an atom's unless the density has a maximum there."], "structure": {"cell": {"a": 16.65, "b": 3.75, "c": 7.695, "beta": 103.34}, "sites": [["Pd", "2a", 0, 0, 0], ["Sc", "4i", 0.1661, 0, 0.0993], ["Sc", "4i", 0.1719, 0, 0.5717], ["Sc", "4i", 0.4956, 0, 0.7578], ["Se", "2c", 0, 0, 0.5], ["Se", "4i", 0.3326, 0, 0.1679], ["S", "4i", 0.3318, 0, 0.6635]], "relaxed_in": "r²SCAN", "starting_structure": "a calculated one from the Alexandria database"}, "values": {"mean_charges_e": {"Pd": -1.96, "Sc": 1.62, "Se": -1.47, "S": -1.66}, "mean_basin_volumes_Å3": {"Pd": 29.4, "Sc": 11.2, "Se": 28.9, "S": 25.3}}, "ground_state": {"method": "r²SCAN", "program": "our DFT code", "energy_above_hull_meV_per_atom": 75, "magnetic_order": "none"}, "run_times": {"this_property": ["Our DFT code, r²SCAN single point with Bader charges (12 atoms, 450 k-points): 20 s on 16 vCPUs (AMD EPYC)."]}}